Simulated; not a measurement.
{"formula": "K2PuBr6", "space_group": "C2/m", "property": "Bader charges", "method": {"name": "r²SCAN+U (U = 1 eV on Pu), with Bader's analysis of the density", "program": "our DFT code", "known_error": "In our tests on over 100 crystals, our DFT code's and VASP's mean charges of an element differed by 0.01 e in the median, and by about 0.3 e at most, in perchlorates, where our DFT code's match a calculation with all the electrons."}, "notes": ["A Bader charge is not an oxidation state: in a salt it's usually smaller, and in an alloy it also counts how the atoms share the space.", "Our own script averages the atoms' charges, and gives any maximum of the density on a bond between two like atoms of a non-metal or metalloid to those atoms.", "The values leave out spin–orbit coupling.", "The remaining notes are on the crystal's structure and ground state.", "r²SCAN+U can choose the wrong magnetic order, or give one to a crystal that really has none."], "caution": "The crystal's structure or ground state is in some doubt; see the notes after the results.", "structure": {"cell": {"a": 13.157, "b": 7.59, "c": 7.815, "beta": 123.87}, "sites": [["K", "4i", 0.2367, 0, 0.7181], ["Pu", "2a", 0, 0, 0], ["Br", "4i", 0.2465, 0, 0.1523], ["Br", "8j", 0.0503, 0.2498, 0.2948]], "relaxed_in": "r²SCAN+U (U = 1 eV on Pu)", "starting_structure": "a calculated one, made by putting other elements into a structure from the Materials Project or the Crystallography Open Database and relaxing it with the learned potential PET-OMat"}, "values": {"mean_charges_e": {"K": 0.88, "Pu": 2.09, "Br": -0.64}, "mean_basin_volumes_Å3": {"K": 24.2, "Pu": 19.0, "Br": 42.3}}, "ground_state": {"method": "r²SCAN+U", "program": "our DFT code", "energy_above_hull_meV_per_atom": 13, "magnetic_order": "antiferromagnetic"}, "notes_on_the_results": {"notes": ["The remaining notes are on the crystal's structure and ground state.", "The crystal lies 13 meV per atom above another structure of this formula, one from Alexandria in space group P2_1/c.", "The ground state's moments on plutonium are the spins alone, without the orbital moments that spin–orbit coupling brings. The real moments on plutonium, and their order, may be quite different, or they may vanish.", "The spins lie 7.6 Å or more apart and hardly couple, so they would be paramagnetic at all but the lowest temperatures."]}, "run_times": {"this_property": ["Our DFT code, r²SCAN+U single point with Bader charges (18 atoms, 64 k-points, spin-polarised): 64 s on 16 vCPUs (Intel Xeon)."]}}